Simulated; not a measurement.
{"formula": "YFeO4", "space_group": "I4_1/amd", "property": "relaxed structure and formation energy", "method": {"name": "r²SCAN+U (U = 2.5 eV on Fe)", "program": "dft", "known_error": "On oxides and halides with a U in our tests, it missed measured formation enthalpies by 0.03 eV per atom and volumes by 1% on average. Its competing phases and elements may have used any of our builds. Put on one zero, their energies agreed within 0.13 meV per atom in nine of ten, but about one magnetic run in fifty ended in another state."}, "notes": ["A learned potential took the relaxation's first steps, and DFT finished it. No distortion of lower symmetry was looked for, except any that an order of spins or orbitals brings, so the crystal may be unstable against one.", "The hull is built from a list of measured and predicted phases of these elements, in the same method. Most of those were relaxed by a learned potential and then loosely by DFT, which in a few left the potential's cell as it was.", "The energies of the metals with a U, and of O₂, F₂ and Cl₂, each have a shift that is fitted to measured formation enthalpies.", "The formation energy is relative to hcp Y (ferromagnetic in r²SCAN, unlike the real metal; the moments lower that metal by about 40 meV per Y atom), Fe's fitted energy and O₂'s fitted energy.", "Our list of phases has no other structure of this formula, so none was compared.", "In our tests on oxides, the gap in r²SCAN with a U missed measured ones by 0.5 eV on average, and was about as often too wide as too narrow.", "r²SCAN+U can choose the wrong magnetic order, or give one to a crystal that really has none."], "caution": "Some of these results are doubtful; see the notes after them.", "structure": {"origin_choice": 2, "cell": {"a": 7.062, "c": 6.351}, "sites": [["Y", "4a", 0, 0.75, 0.125], ["Fe", "4b", 0, 0.25, 0.375], ["O", "16h", 0, 0.0743, 0.1894]], "relaxed_in": "r²SCAN+U (U = 2.5 eV on Fe)", "before_relaxation": {"source": "a calculated one from the Alexandria database", "space_group": "I4_1/amd", "origin_choice": 2, "cell": {"a": 7.189, "c": 6.39}, "sites": [["Y", "4a", 0, 0.75, 0.125], ["Fe", "4b", 0, 0.25, 0.375], ["O", "16h", 0, 0.0732, 0.187]]}}, "values": {"formation_energy_eV_per_atom": -2.188, "energy_above_hull_meV_per_atom": 204, "band_gap_eV": 0.31, "gap_is_direct": false, "least_direct_gap_eV": 0.72, "density_g_per_cm3": 4.38, "volume_Å3_per_atom": 13.2, "magnetic_order": "ferromagnetic", "kind_of_order_is_decided_in_this_method": true, "net_moment_μB_per_formula_unit": 3.0, "dimensions_of_bonding": 3, "is_polar": false, "nearest_neighbours_Å": {"Fe–O": 1.71, "Y–O": 2.33}, "neighbours": {"Y": "8 O (4 at 2.33 and 4 at 2.35 Å)", "Fe": "4 O at 1.71 Å [FeO₄ tetrahedron, angles 93 to 118°]", "O": "1 Fe at 1.71 Å and 2 Y at 2.33 and 2.35 Å"}, "shortest_distances_of_other_pairs_Å": {"Y–Fe": 3.18, "Y–Y": 3.87, "Fe–Fe": 3.87}, "lowest_mixture_of_other_formulas": [{"formula": "YFeO3", "space_group": "Pnma", "share_of_atoms": 0.833, "formation_energy_eV_per_atom": -2.871, "structure_is_from": "the Materials Project"}, {"formula": "O2", "share_of_atoms": 0.167}], "energy_above_that_mixture_meV_per_atom": 204}, "notes_on_the_results": {"notes": ["Through its 8 O, Y shares edges with 4 Y and 2 Fe, and corners with 4 Fe. Through its 4 O, Fe shares edges with 2 Y, and corners with 4 Y.", "The gap depends on the magnetic order: on the k-points of the final runs in r²SCAN+U, an order with opposed spins at +5.9 meV per Fe has a gap about 0.5 eV wider than the given order's.", "Occupations of the d shells' natural orbitals, out of 1 for each spin, with U = 2.5 eV on Fe: Fe, majority 0.99 × 2, 0.98, 0.66 × 2 and minority 0.41 × 2, 0.31, 0.27, 0.25.", "The electrons with a U may settle in several states, and this is the lowest that a search found in this cell.", "The band gap is indirect, from Γ to a point near k = (0.73, 0, 0). Both edges of the gap belong to the majority spin. The least direct gap within one spin lies at a point near k = (0.15, 0.07, 0). Here k is in the reciprocal axes of the conventional cell."]}, "run_times": {"relaxation_and_ground_state": ["The learned potential PET-OMat, first guess at the structure, which DFT may not use (12 atoms): 9 s on 4 vCPUs (Intel Xeon).", "r²SCAN+U single point, 25 runs: from 5 s (12 atoms, 72 k-points, light settings) to 25 s (24 atoms, 48 k-points, spin-polarised, light settings) on 4 vCPUs (AMD EPYC), summing to 4.8 min.", "r²SCAN+U single point, 7 runs (spin-polarised): from 10 s (24 atoms, 64 k-points, light settings) to 24 s (24 atoms, 128 k-points) on 16 vCPUs (AMD EPYC), summing to 1.7 min.", "r²SCAN+U search for the lowest filling of the orbitals, 3 runs (12 atoms, 3×3×3 k-mesh, spin-polarised, light settings): 7 to 9 s each on 4 vCPUs (AMD EPYC), summing to 25 s.", "r²SCAN+U relaxation, 2 runs (spin-polarised): 10 s (12 atoms, 5×5×5 k-mesh, 6 steps) and 21 s (24 atoms, 63 k-points, 5 steps) on 16 vCPUs (AMD EPYC).", "r²SCAN+U single point with band energies (12 atoms, 256 k-points, bands at 97 k-points, spin-polarised): 13 s on 16 vCPUs (AMD EPYC).", "r²SCAN+U single point with band energies (12 atoms, 256 k-points, bands at 20 k-points, spin-polarised): 20 s on 4 vCPUs (AMD EPYC).", "Together these used 62 vCPU-minutes."]}}